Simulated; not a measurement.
{"formula": "Sc(NH3)3Cl3", "space_group": "P-1", "property": "refractive index and optical absorption", "method": {"name": "r²SCAN+rVV10 by independent particles, moved to HSE06's gap, without excitons, local fields, phonons or spin–orbit coupling", "program": "dft", "known_error": "In our tests on three crystals of molecules or rare-gas atoms the refractive index was 6 to 9% too high, partly because their relaxed cells are denser than the measured ones."}, "notes": ["The onsets rest on HSE06's gap, which is too narrow in such crystals, and leave out excitons, which lower a real edge and so take back much of that error, or reverse it. In our two tests, that gap lay 0.3 and 0.4 eV above the measured edge of absorption.", "Coordinates of k are in the reciprocal axes of the conventional cell.", "The remaining notes are on the crystal's structure and ground state.", "In a crystal of molecules, the gap in r²SCAN+rVV10 was typically 35 to 45% narrower than by G₀W₀ in our tests."], "values": {"refractive_index_at_long_wavelengths": 1.66, "electronic_permittivity": 2.77, "refractive_index_at_589_nm": 1.69, "refractive_index_at_589_nm_by_polarisation": {"at 47° from a": 1.68, "at 40° from c": 1.69, "at 28° from b": 1.7}, "birefringence_at_long_wavelengths": 0.019, "birefringence_at_589_nm": 0.02, "abbe_number": 41, "onset_of_direct_absorption_at_1_per_μm_eV": 5.92, "onset_above_band_gap_eV": 0.12, "onset_of_direct_absorption_at_10_per_μm_eV": 6.07, "direct_absorption_at_589_nm_per_μm": 0, "efficiency_of_an_ideal_solar_cell_0.5_μm_thick_by_direct_absorption_percent": 0.0}, "structure": {"cell": {"a": 5.812, "b": 6.741, "c": 9.635, "alpha": 85.26, "beta": 85.82, "gamma": 85.25}, "sites": [["Sc", "1a", 0, 0, 0], ["Sc", "1h", 0.5, 0.5, 0.5], ["N", "2i", 0.1956, 0.9914, 0.7867], ["N", "2i", 0.2099, 0.7214, 0.0804], ["N", "2i", 0.2433, 0.312, 0.418], ["H", "2i", 0.0911, 0.0493, 0.7104], ["H", "2i", 0.0823, 0.32, 0.468], ["H", "2i", 0.1398, 0.5897, 0.0723], ["H", "2i", 0.2455, 0.8479, 0.7638], ["H", "2i", 0.2373, 0.7271, 0.1835], ["H", "2i", 0.2186, 0.343, 0.3145], ["H", "2i", 0.2987, 0.164, 0.4269], ["H", "2i", 0.3393, 0.0695, 0.7753], ["H", "2i", 0.3712, 0.7096, 0.0305], ["Cl", "2i", 0.2697, 0.8099, 0.4179], ["Cl", "2i", 0.2756, 0.4953, 0.7275], ["Cl", "2i", 0.2784, 0.2012, 0.087]], "relaxed_in": "r²SCAN+rVV10", "starting_structure": "a guess, made by putting other elements into another crystal's structure, and relaxing or resizing it with learned potentials"}, "ground_state": {"method": "r²SCAN+rVV10", "program": "dft", "energy_above_hull_meV_per_atom": 0, "magnetic_order": "none"}, "notes_on_the_results": {"notes": ["Every transition is moved up by 1.20 eV, which makes the least direct gap 5.83 eV, as in HSE06. The band gap in HSE06 is 5.79 eV, and without phonons nothing is absorbed between the two.", "The transition across r²SCAN+rVV10's least direct gap, at a point near k = (−0.46, 0.01, 0.09), is weak: its Kane energy 2|p|²/m is 0.03 eV, as a mean over polarisations. The first transition at that point whose mean Kane energy is 1 eV or more lies 0.45 eV higher.", "The polarisations' onsets lie close together: their spread, from where one reaches 1 per μm to where all do, is 0.08 eV.", "Up to 13 eV, the mean ε₂, smoothed by 0.1 eV, has peaks of 3.4 at 6.3 eV, 4.0 at 8.8 eV, 2.7 at 10.1 eV and 2.8 at 11.7 eV."]}, "run_times": {"this_property": ["HSE06 single point with band energies (32 atoms, 18 k-points, bands at 7 k-points): 31 s on 16 vCPUs (Intel Xeon).", "r²SCAN+rVV10 single point with independent-particle optics (32 atoms, 60 k-points, 152 bands, k·p interpolation between the k-points): 30 s on 16 vCPUs (Intel Xeon).", "r²SCAN+rVV10 single point with independent-particle optics (32 atoms, 60 k-points, 1 k-point for the optics, 66 empty bands): 24 s on 16 vCPUs (Intel Xeon).", "Together these used 23 vCPU-minutes."]}}